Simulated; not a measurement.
{"formula": "La4Pt6O19", "space_group": "I23", "property": "magnetic ground state among collinear orders", "method": {"name": "r²SCAN", "program": "dft", "known_error": "On oxides and halides that come out as metals without a U in our tests, it told rightly whether a magnet has a net moment or is an antiferromagnet in 25 of 44, and gave moments to 32 of 38 that have no magnetic order. Its competing phases and elements may have used any of our builds. Put on one zero, their energies agreed within 0.13 meV per atom in nine of ten, but about one magnetic run in fifty ended in another state."}, "notes": ["The moments are spins alone, and a site's is that within a sphere whose radius is about 0.4 of its atom's shortest bond.", "A label such as O2 counts that element's sites, in the structure's order.", "The values with spin–orbit coupling rest on a further run, with no atom moved and the spins started along c. All the others leave it out.", "Without a U, r²SCAN can turn an insulating oxide or halide with moments into a metal.", "r²SCAN can give a metal moments that are too large, or that the real one lacks, and can choose the wrong order."], "caution": "Some of these results are doubtful; see the notes after them.", "structure": {"cell": {"a": 9.064}, "sites": [["La", "8c", 0.1595, 0.1595, 0.1595], ["Pt", "12e", 0.1592, 0.5, 0], ["O", "2a", 0, 0, 0], ["O", "12d", 0.342, 0, 0], ["O", "24f", 0.0327, 0.2858, 0.6743]], "relaxed_in": "r²SCAN", "starting_structure": "a calculated one from the Alexandria database"}, "values": {"magnetic_order": "ferromagnetic", "kind_of_order_is_decided_in_this_method": false, "net_moment_μB_per_formula_unit": 2.0, "magnetisation_T": 0.063, "site_moments_μB": {"Pt": 0.13, "O2": 0.05, "O3": 0.05}, "spin_polarisation_at_fermi_level_percent": -99, "whole_band_gap_of_the_insulating_spin_eV": 2.34, "with_spin_orbit": {"net_spin_moment_μB_per_formula_unit": 1.79}, "without_it_on_the_same_k_points": {"net_spin_moment_μB_per_formula_unit": 2.0}, "list_of_orders": [{"order": "parallel spins", "energy_meV_per_magnetic_atom": 0}, {"order": "no moments", "energy_meV_per_magnetic_atom": 17.3}]}, "ground_state": {"method": "r²SCAN", "program": "dft", "energy_above_hull_meV_per_atom": 0}, "notes_on_the_results": {"notes": ["A rougher run with slight opposed spins ended close enough in energy to parallel spins that those may not be the lowest, so the kind of order isn't decided.", "By their coarse meshes of k-points, the list's energies can be several meV off.", "The polarisation is averaged over about 0.1 eV, and is negative since it favours the minority spin.", "This is the lowest state found from seven collinear starts. The list's distances and energies, per Pt, are from rougher runs with fewer k-points, on the structure relaxed from parallel spins. With the full k-points, and relaxed only where that promised a gain, the best other state lies 17.3 meV per Pt higher. One rougher run, whose opposed spins are slight within the atomic spheres, ended 7.5 meV per Pt above parallel spins, and isn't counted among the other states. So parallel spins may lead by less or not at all.", "The ground state's Fermi level lies about 0.2 eV below a gap of about 2.0 eV, with 2 holes between them for every 29 atoms. It is a half-metal, with its gap in the majority spin."]}}